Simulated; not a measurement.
{"formula": "CaPd4Sn6", "space_group": "I-42m", "property": "orbital make-up of the electronic states", "method": {"name": "r²SCAN, with Löwdin's projections of the states", "program": "our DFT code", "known_error": "In our tests on 61 crystals, our DFT code and VASP agreed within 0.05 eV on a centre and 1 point on a share nine times in ten, but another choice of orbitals often changes a share by 10 to 60% of itself, and typically moves a centre by 0.1 eV, or by 0.3 for an early metal's d and 0.7 for a metal's p."}, "notes": ["Our DFT code projects the states on free atoms' orbitals, made orthogonal by Löwdin's method, and our own script averages over energy, so counts and shares are approximate.", "A shell's centre is the mean energy of the middle 80% of its filled states, over all its element's atoms, and its marks are the means around their 10% and 90% points. Its count includes its share of the bonds, so a formally empty shell has one too.", "Energies are from the Fermi level, and states are counted down to −12 eV, or −17 for Sn 5s and Sn 5p. A shell may have gaps between its marks, so its centre is a mean and needn't be a level. Weight in a distant band can pull a mark far out, and the centre too.", "Densities of states are of both spins, and are converged to about 5%, except beside narrow peaks and in dips. Those at the Fermi level are averaged over about 0.1 eV, so beside a steep edge they take in its tail.", "The rest of the states lies in shells that aren't named, such as most elements' outer s, or in no orbital, as between the atoms. Most metals' empty p shells aren't projected on, so their neighbours' counts and shares take in part of that weight.", "The empty d shell of Ca is projected on for the shares, and not for the counts.", "The d shell of Ca is wide enough to take in part of the neighbours' states, so its weight at the Fermi level can be too high.", "These states are calculated without spin–orbit coupling, which would split Sn 5p."], "structure": {"cell": {"a": 7.104, "c": 9.857}, "sites": [["Ca", "2a", 0, 0, 0], ["Pd", "8i", 0.1916, 0.1916, 0.4258], ["Sn", "4c", 0, 0.5, 0], ["Sn", "8i", 0.1605, 0.1605, 0.7041]], "relaxed_in": "r²SCAN", "starting_structure": "a calculated one from the Alexandria database"}, "values": {"filled_shells": {"Pd 4d": {"electrons_per_atom": 9.4, "centre_eV": -3.88, "lower_mark_eV": -5.4, "upper_mark_eV": -2.5}, "Sn 5s": {"electrons_per_atom": 1.5, "centre_eV": -7.56, "lower_mark_eV": -9.8, "upper_mark_eV": -2.3}, "Sn 5p": {"electrons_per_atom": 2.6, "centre_eV": -3.24, "lower_mark_eV": -6.9, "upper_mark_eV": -0.7}}, "states_at_the_fermi_level_per_eV_per_atom": 0.53, "mean_states_per_eV_per_atom_in_ranges_from_the_fermi_level": {"−1.5 to 0 eV": 0.36, "−0.3 to 0 eV": 0.37, "0 to 0.3 eV": 0.51, "0 to 1.5 eV": 0.43}, "shares_at_the_fermi_level_percent": {"Sn 5p": 50, "Pd 4d": 22, "Sn 5s": 17, "Ca 3d": 6, "the rest": 6}, "states_at_the_fermi_level_per_eV_per_atom_of_its_element": {"Ca 3d": 0.34, "Pd 4d": 0.32, "Sn 5s": 0.17, "Sn 5p": 0.48}}, "ground_state": {"method": "r²SCAN", "program": "our DFT code", "energy_above_hull_meV_per_atom": 85, "magnetic_order": "none"}, "notes_on_the_results": {"notes": ["Within 1.5 eV of the Fermi level the density of states, per eV and atom and averaged over about 0.1 eV, is highest (0.58) at the upper end of that range. Within 1.5 eV of the Fermi level it is lowest (0.24) at +1.25 eV."]}, "run_times": {"this_property": ["Our DFT code, r²SCAN single point with density of states, 2 runs (11 atoms, 7×7×7 k-mesh, 13×13×13 k-mesh for the density of states): 50 to 86 s each on 16 vCPUs.", "Of these, the runs added for the analysis of the shells (methods run: r²SCAN) used 23 vCPU-minutes.", "Of these, the runs added for the analysis of the Fermi level (methods run: r²SCAN) used 13 vCPU-minutes.", "A calculation may also rest on runs that weren't added for it."]}}